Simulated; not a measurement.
{"property": "core-level binding energies and their shifts (XPS)", "surface": "α-cristobalite SiO₂(101) with 4.9 single silanols per nm²", "species": "What this step leaves on the surface.", "step": "Ligand swap with a co-reactant, on α-cristobalite SiO₂(101) with 4.9 single silanols per nm²: first ZnCl₂ binds at O–H and loses Cl as HCl; and in this step Sb(SiMe₃)₃ binds to the grafted group, whose Cl leaves with one SiMe₃", "equation": "O–ZnCl* + Sb(SiMe₃)₃ → O–Zn(Sb(SiMe₃)₂)* + SiMe₃Cl", "notation": "A star marks what is bound to the surface. The atoms before a grafted atom count the surface's hydrogens that its ligands have taken, and it may be bonded to more. SiMe₃ is trimethylsilyl.", "molecules": ["ZnCl₂, zinc dichloride", "Sb(SiMe₃)₃, tris(trimethylsilyl)antimony"], "structure_from": "r²SCAN+rVV10 in our DFT code relaxed it, after a search with a learned potential. In that functional the step's energy is -0.73 eV, where a negative one is downhill. That doesn't show that the step occurs, and the product may have lower forms.", "series": ["Core levels after a step on α-cristobalite SiO₂(101) with 4.9 single silanols per nm²: first MCl₂ binds at O–H and loses Cl as HCl; and in this step Sb(SiMe₃)₃ binds to the grafted group, whose Cl leaves with one SiMe₃, changing the central atom M", "Core levels after a step on α-cristobalite SiO₂(101) with 4.9 single silanols per nm²: first ZnCl₂ binds at O–H and loses Cl as HCl; and in this step a molecule binds to the grafted group, whose Cl leaves with one SiMe₃, changing the molecule"], "slab": "The slab was cut from the bulk crystal, with two sheets of tetrahedra. Its lowest layers are held at the bulk's places, and their cut bonds are capped with H. Its top was annealed with the learned potential PET-MAD-S 1.6, and r²SCAN+rVV10 then chose among several forms. Here its cell has 64 O, 34 Si, 33 H, Zn, Sb and 6 C in all, on 1.63 nm², which makes 0.61 of the added species per nm².", "definition": "A binding energy is the energy that takes one electron out of that atom's core shell, with the other electrons relaxed and the nuclei held, as in the main line of an X-ray photoelectron spectrum (XPS). It counts from the clean face's vacuum level, with the substrate's own lines held where they are on the clean face, as spectra are aligned in practice. A measured spectrum counts from the sample's Fermi level, and so lies several eV lower, so it's the distances between the lines here, the substrate's included, that compare with one. A shift is this line less the other, so that a positive one is a higher binding energy. Its initial-state part is the change in the depth of the shell's Kohn–Sham level without a hole, and its final-state part is the rest, which is negative where the hole is better screened. Satellites, multiplets and vibrations are left out.", "method": "Plane-wave PAW DFT in VASP 6.6.1, in r²SCAN, HSE06 and PBEsol, all on that one structure, with a cutoff of 450 eV, real-space projectors, Gaussian smearing of 0.05 eV, the Γ point, and the Coulomb kernel cut off across the vacuum. The PAW files are O, Si_GW, H, Zn, Sb_d_GW and C. Each energy is the difference of two self-consistent total energies, with and without the hole (ΔSCF). The hole is spherical and has no spin, and the rest of the core is frozen. The runs have no spin. The electron leaves the slab. Our own classical correction turns the thin slab, with a hole in every cell, into a thick solid with one hole. It treats the hole as a charge in a layered dielectric (after Komsa and Pasquarello, Phys. Rev. Lett. 110, 095505, 2013), whose permittivity is the slab's own answer to a field in r²SCAN. With a hole the bands' fillings are held, with few or no empty bands, so VASP's warnings of too few bands and of their order are expected. The energy is minimised until a step gains under 3 meV, or for at most 16 steps (twice, if those still gain over 30), in PBEsol from the ground state's orbitals, and then in each other functional from the last one's. That aims at the state which grows out of the ground state, though where the hole pulls an empty level down, electrons can drift into it. Charges are Bader's, from critic2, and count the hole's own. They're only a rough guide to a shift, since a hole makes its atom's basin swell, and the border between two atoms of one element moves easily. So a species' gain of Bader electrons overstates what the hole draws from the slab, most of all where its atom is bonded to the surface. A bond here is a distance within about 0.4 Å of the sum of two covalent radii. For H that is 0.3 Å, so a line's fragment may be named without an H that bridges to the surface.", "scale": "The calculation gives only differences, so each functional is made to match one measured line of each element, which no shift depends on: Zn 2p3/2 at 1021.8 eV from the Fermi level in zinc (as given by the X-Ray Data Booklet), with HSE06 made to match r²SCAN on ZnMe2 gas instead; Sb 3d5/2 at 528.2 eV from the Fermi level in antimony (as given by the X-Ray Data Booklet), with HSE06 made to match r²SCAN on SbH3 gas instead; Si 2p3/2 at 107.1 eV in SiH4 gas (our estimate from the 107.3 eV that Ozaki et al., 2016 give for Si 2p, which we take for the doublet's centre); C 1s at 290.84 eV in CH4 gas (as given by Wang and Chong, 2025); O 1s at 539.9 eV in H2O gas (as given by Ozaki et al., 2016). ", "known_errors": "Our lab check was on OH, water and small molecules on oxides, half of them on TiO₂. r²SCAN missed 14 measured shifts between two lines of one element in one sample by 0.30 eV on average, or 11% of their mean size (HSE06 by 0.31 eV and PBEsol by 0.29 eV), and by 1.1 at most, and had the right sign in 14 of the 14 of 0.2 eV or more. It missed 4 distances between lines of unlike elements by 0.34 eV on average, or 0.16% (HSE06 by 0.26 eV and PBEsol by 0.53 eV), and by 0.5 at most. That met our own marks. It had no case like this one, with such a species on this sort of substrate, so these values' errors may be larger. The scale of Zn and Sb is set in a metallic crystal, and carries over to other materials less well. On such scales r²SCAN's binding energies of gases were off from measurements by -0.1 to +0.1 eV for Sn, -1.2 to -0.3 eV for Ti, -1.1 to -0.3 eV for Cr, +0.3 to +0.4 eV for Fe and +0.2 to +0.9 eV for Co (at most 0.3%), and no other element was tested. A distance between such a line and another element's has that error too, and shifts between like compounds should be surer. On the molecules by which we chose the PAW files, r²SCAN's shifts differed on average from those of all-electron PySCF, whose whole core relaxes, by 0.14 eV for Zn (6%; 3 molecules; 0.29 eV in the final-state part alone), 0.01 eV for Sb (0%; 3 molecules; 0.03 eV in the final-state part alone), 0.18 eV for Si (7%; 6 molecules; 0.11 eV in the final-state part alone), 0.05 eV for C (1%; 10 molecules; 0.03 eV in the final-state part alone) and 0.03 eV for O (2%; 8 molecules; 0.05 eV in the final-state part alone). In tests on a few insulators and semiconductors, a line moved by 0.03 eV on average and 0.16 at most with the holes twice as far apart, at the same coverage (21 holes, in PBEsol); by 0.03 eV on average and 0.10 at most with a thicker slab (9 holes, in PBEsol); by 0.01 eV on average and 0.08 at most with a finer k-mesh (15 holes, in PBEsol); by 0.03 eV on average and 0.13 at most with a cutoff of 600 eV and exact projectors (9 holes, in r²SCAN). Between our thin slabs of one compound, the distance of the substrate's own lines from each other varies by up to about 0.4 eV (0.7 in SrTiO₃). No shift of a surface species from a free molecule was checked against measurements, and such a one also has the error of the face's vacuum level. The lines are for this coverage, and include the field of the species in the other cells. In three PBEsol tests outside metals, a quarter of the coverage moved a line by 0.14 to 0.37 eV, or 14 to 27% of the species' change to the vacuum level. A line also depends on its structure: bonds 0.02 Å shorter moved one molecule's Hf 4f by 0.22 eV.", "substrate": {"about": "Its own lines are of a hole on one atom near the clean slab's middle, which is only 4 Å under its outermost atoms, moved by their initial-state shifts to the mean of that element's atoms there.", "binding_energy_eV": {"Si 2p3/2": {"r²SCAN": 108.64, "HSE06": 108.69, "PBEsol": 108.4}, "O 1s": {"r²SCAN": 537.97, "HSE06": 537.95, "PBEsol": 537.94}}, "electronic_permittivity_in_the_slab's_middle_in_r²SCAN": 2.2, "change_of_the_vacuum_level_from_the_clean_face's_in_r²SCAN_eV": -0.52}, "lines": [{"line": "Zn 2p3/2", "atom": "Zn1", "which_is": "Zn in C6H18SbSi2Zn, bonded to Sb, and to O of the surface", "atoms_like_it_with_itself": 1, "bond_lengths_ang": {"Sb": [2.5], "surface O": [1.82]}, "height_over_the_clean_face's_outermost_heavy_atom_ang": 0.6, "doubt": "Its energy was slow to settle, probably as electrons drifted into a level that the hole pulls down. So every functional's value may include some or all of that transfer, and a measured line may be split, or lie higher. ", "binding_energy_eV": {"r²SCAN": 1027.87, "HSE06": 1027.94, "PBEsol": 1027.75}, "shifts": [{"from": "free ZnCl2's Zn bonded to 2 Cl", "eV": {"r²SCAN": -2.86, "HSE06": -2.88, "PBEsol": -2.89}, "initial-state_part_in_r²SCAN_eV": -1.36, "final-state_part_in_r²SCAN_eV": -1.5}], "in_r²SCAN": {"bader_charge_without_and_with_the_hole_e": [0.8, 1.19], "species'_gain_of_bader_electrons_with_the_hole": 0.15, "correction_for_the_hole's_images_already_included_eV": 2.24}}, {"line": "Sb 3d5/2", "atom": "Sb2", "which_is": "Sb in C6H18SbSi2Zn, bonded to Zn and 2 Si", "atoms_like_it_with_itself": 1, "bond_lengths_ang": {"Zn": [2.5], "Si": [2.59, 2.59]}, "height_over_the_clean_face's_outermost_heavy_atom_ang": 2.6, "binding_energy_eV": {"r²SCAN": 533.2, "HSE06": 533.2, "PBEsol": 533.32}, "shifts": [{"from": "free Sb(SiMe3)3's Sb bonded to 3 Si", "eV": {"r²SCAN": 0.25, "HSE06": 0.22, "PBEsol": 0.27}, "initial-state_part_in_r²SCAN_eV": 0.82, "final-state_part_in_r²SCAN_eV": -0.57}], "in_r²SCAN": {"bader_charge_without_and_with_the_hole_e": [-0.49, -0.64], "species'_gain_of_bader_electrons_with_the_hole": 0.14, "correction_for_the_hole's_images_already_included_eV": 2.3}}, {"line": "Si 2p3/2", "atom": "Si3", "which_is": "Si in C6H18SbSi2Zn, bonded to 3 C and Sb", "atoms_like_it_with_itself": 2, "bond_lengths_ang": {"C": [1.87, 1.87, 1.88], "Sb": [2.59]}, "height_over_the_clean_face's_outermost_heavy_atom_ang": 2.5, "doubt": "Its energy was slow to settle, probably as electrons drifted into a level that the hole pulls down. So every functional's value may include some or all of that transfer, and a measured line may be split, or lie higher. ", "binding_energy_eV": {"r²SCAN": 105.44, "HSE06": 105.46, "PBEsol": 105.52}, "shifts": [{"from": "the substrate's own line", "eV": {"r²SCAN": -3.2, "HSE06": -3.23, "PBEsol": -2.88}, "initial-state_part_in_r²SCAN_eV": -2.1, "final-state_part_in_r²SCAN_eV": -1.1}, {"from": "free Sb(SiMe3)3's Si bonded to 3 C and Sb", "eV": {"r²SCAN": 0.09, "HSE06": 0.08, "PBEsol": 0.12}, "initial-state_part_in_r²SCAN_eV": 0.58, "final-state_part_in_r²SCAN_eV": -0.49}], "in_r²SCAN": {"bader_charge_without_and_with_the_hole_e": [2.28, 1.26], "species'_gain_of_bader_electrons_with_the_hole": 0.08, "range_of_the_like_atoms'_initial-state_shifts_from_this_one_eV": [0.0, 0.18], "correction_for_the_hole's_images_already_included_eV": 2.31}}, {"line": "C 1s", "atom": "C4", "which_is": "C in C6H18SbSi2Zn, bonded to 3 H and Si", "atoms_like_it_with_itself": 6, "bond_lengths_ang": {"H": [1.09, 1.09, 1.09], "Si": [1.88]}, "height_over_the_clean_face's_outermost_heavy_atom_ang": 4.3, "doubt": "Its energy was slow to settle, probably as electrons drifted into a level that the hole pulls down. So every functional's value may include some or all of that transfer, and a measured line may be split, or lie higher. ", "binding_energy_eV": {"r²SCAN": 289.62, "HSE06": 289.62, "PBEsol": 289.68}, "shifts": [{"from": "free Sb(SiMe3)3's C bonded to 3 H and Si", "eV": {"r²SCAN": 0.09, "HSE06": 0.08, "PBEsol": 0.11}, "initial-state_part_in_r²SCAN_eV": 0.53, "final-state_part_in_r²SCAN_eV": -0.44}], "in_r²SCAN": {"bader_charge_without_and_with_the_hole_e": [-0.69, -1.37], "species'_gain_of_bader_electrons_with_the_hole": 0.08, "range_of_the_like_atoms'_initial-state_shifts_from_this_one_eV": [-0.18, 0.13], "correction_for_the_hole's_images_already_included_eV": 2.4}}, {"line": "O 1s", "atom": "O5", "which_is": "surface O bonded to Si, and to Zn of the species", "atoms_like_it_with_itself": 1, "bond_lengths_ang": {"Si": [1.59], "species Zn": [1.82]}, "height_over_the_clean_face's_outermost_heavy_atom_ang": -0.4, "doubt": "Its energy was slow to settle, probably as electrons drifted into a level that the hole pulls down. So every functional's value may include some or all of that transfer, and a measured line may be split, or lie higher. ", "binding_energy_eV": {"r²SCAN": 536.25, "HSE06": 536.19, "PBEsol": 536.31}, "shifts": [{"from": "the substrate's own line", "eV": {"r²SCAN": -1.73, "HSE06": -1.77, "PBEsol": -1.63}, "initial-state_part_in_r²SCAN_eV": -0.96, "final-state_part_in_r²SCAN_eV": -0.77}], "in_r²SCAN": {"bader_charge_without_and_with_the_hole_e": [-1.48, -0.85], "correction_for_the_hole's_images_already_included_eV": 2.16}}], "agreement_of_the_functionals": {"shifts_whose_sign_they_agree_on": 4, "shifts_whose_sign_they_disagree_on": 0, "other_shifts_within_0.1_eV_of_zero_in_one_or_more": 2, "their_mean_span": "0.11 eV, or 8% of the shifts' mean size"}, "clean_face's_top_atoms'_binding_energies_in_r²SCAN_eV": ["O bonded to H and Si, 0.3 Å deep: 538.52", "Si bonded to 4 O, 1.4 Å deep: 108.74", "O bonded to 2 Si, 1.3 Å deep: 538.13", "Si bonded to 4 O, 1.8 Å deep: 108.64", "O bonded to 2 Si, 1.9 Å deep: 538.04", "Si bonded to 4 O, 2.3 Å deep: 108.73", "O bonded to 2 Si, 2.9 Å deep: 537.98", "Si bonded to 4 O, 2.9 Å deep: 108.63"], "structure": {"about": "In Å, with z along the outward normal. The atoms with lines are numbered, and the rest of the species and the slab's nearest atoms follow.", "cell_ang": [[12.857, 0.0, 0.0], [-2.052, 12.692, 0.0], [0.0, 0.0, 25.0]], "atoms": ["Zn1 0.00 0.00 0.00", "Sb2 -1.36 0.58 2.02", "Si3 -2.69 -1.64 1.91", "C4 -3.10 -2.16 3.66", "O5 1.01 -1.17 -0.97", "C -4.27 -1.19 1.00", "C -1.78 -3.04 1.05", "H -4.92 -2.07 0.93", "H -4.81 -0.40 1.51", "H -4.07 -0.86 -0.02", "H -2.20 -2.41 4.23", "H -3.63 -1.37 4.20", "H -3.75 -3.05 3.64", "H -2.47 -3.88 0.93", "H -1.43 -2.77 0.06", "H -0.92 -3.38 1.64", "C 1.23 -1.94 3.00", "Si 0.76 -0.16 3.30", "C 2.17 0.95 2.74", "C 0.45 0.10 5.13", "H 1.36 -2.16 1.94", "H 2.18 -2.15 3.51", "H 0.48 -2.63 3.39", "H 3.06 0.75 3.35", "H 2.44 0.78 1.70", "H 1.92 2.01 2.85", "H 1.34 -0.17 5.71", "H -0.38 -0.51 5.48", "H 0.21 1.14 5.35", "Si 0.83 -1.90 -2.37", "O 0.77 2.08 -0.57", "O 1.43 -0.93 -3.55", "O -4.77 -4.24 -0.57", "O 1.63 -3.31 -2.41", "O -3.21 -2.53 -1.93", "H 0.49 2.62 0.18", "O -0.71 -2.29 -2.74", "H -2.64 1.60 -0.15", "H 3.65 -1.34 -0.30", "H -4.63 -5.20 -0.54", "O -2.09 -0.14 -2.32", "Si -2.19 -1.69 -2.86", "Si 2.17 0.50 -3.48", "O 3.35 0.57 -2.37", "O -4.43 0.83 -2.77", "Si -4.49 -3.51 -2.00", "O -2.81 2.07 -0.98", "Si -2.93 1.25 -2.38", "O 4.48 -0.88 -0.46", "O -5.79 -2.63 -2.35", "O 1.11 1.67 -3.10", "H -7.39 -4.20 -0.54"]}, "run_times": ["the ground state of a slab in VASP, in PBEsol and then r²SCAN and then HSE06, with its answer to a field (139 atoms): 4,455 s on 16 vCPUs (AMD EPYC).", "a core hole of a slab in VASP, in PBEsol and then r²SCAN and then HSE06, 5 runs (139 atoms): 1,366 to 2,439 s each on 16 vCPUs (AMD EPYC, Intel Xeon)."]}